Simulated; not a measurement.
{"material": "amorphous SiO₂/largely crystalline HfO₂ with an oxide layer of 50% La and 50% Ra", "family": "dipole layers between amorphous silica and largely crystalline hafnia", "design": {"dopant": "La", "codopant": "Ra", "share": 50}, "added_cations_1e14_per_cm2": {"La": 3.63, "Ra": 3.63}, "method": "Learned potentials made this structure. NEP89 quenched the two films, and PET-MAD relaxed them, and then, with every mass set to 25 u, melted the middle of the stack at 5000 K, held it at 3200 K for 4.5 ps, cooled it to 1400 K in 9 ps and then to 100 K, and relaxed it. r²SCAN at 500 eV (PAW, Γ point, dipole correction) then relaxed it for up to 12 steps, towards 0.12 eV/Å. Atoms tagged 0 stayed where the potentials put them, and those tagged 2 moved as one body. The undoped stacks' and crystalline oxides' values were calculated beforehand in the DFT code, with the same PAW files. A threshold shift is the vacuum step of a blank, which is the same stack with a layer of HfO₂, less this stack's.", "check_against_measurements": "This method missed its check: for six elements, differences between mean shifts were 0.32 V off, where 0.25 was allowed and predicting no change gives 0.44. That supports a large change's direction, and not its size. The other quantities are unchecked. No measured shift was compared for Ra.", "limits": "There is no silicon channel, gate metal or fixed charge, and the layer was put at the interface by hand. The potentials have no explicit long-range electrostatics. PET-MAD's energies favour large dipoles more than r²SCAN's do, so it probably exaggerates differences between layers. The slab's free faces can set its gap. The melt's height is fixed by an assumed volume for each oxide, which the added thickness mostly repeats.", "note": "This is one small glass. Its step scatters from glass to glass by 0.6 to 1.2 V, depending on the layer, so only the mean of many is a prediction. A state's shares are as the DFT code divides it among the atoms, and another division would give other shares.", "zero_of_the_shifts": "The blank only adds HfO₂ to HfO₂, which should shift nothing, yet its vacuum step lies 0.26 ± 0.05 V from that of the stack with no layer, for an unknown cause. So the zero of these shifts is unsure by about that much, and those from the blank were mostly more negative than the measured ones.", "threshold_shift_of_all_cells_V": {"mean": -1.103, "standard_error": 0.084, "cells": 127, "mean_from_the_stack_with_no_layer": -0.842}, "r2SCAN": {"vacuum_step_hafnia_less_silica_eV": -0.792, "slab_gap_eV": 4.243, "highest_filled_state_shares": {"O": 0.95, "Si": 0.0, "Hf": 0.03, "La": 0.01, "Ra": 0.0}, "lowest_empty_state_shares": {"O": 0.39, "Si": 0.0, "Hf": 0.6, "La": 0.0, "Ra": 0.0}, "threshold_shift_V": -0.753, "largest_force_left_eV_per_angstrom": 0.083, "dopants": {"La": {"effective_coordination_number": 5.59, "oxygen_bond_angstrom": 2.424, "share_of_its_oxygens_on_Si": 0.5, "share_of_its_oxygens_on_Hf": 0.55}, "Ra": {"effective_coordination_number": 6.95, "oxygen_bond_angstrom": 2.858, "share_of_its_oxygens_on_Si": 0.18, "share_of_its_oxygens_on_Hf": 0.86}}, "Si_O_Si_bridges": 44, "oxygens_on_one_Si": 9, "O_O_bonds": 0}, "structure_from_the_learned_potentials": {"cell_angstrom": [10.5, 10.5, 30.0], "elements": "O Si Si Si O O O Si O O O O O O O Si O O Si Si O O Si O O Si O O Si O Si O Si O Si O O O Si O O O O O Si Si O O O Si O O O O Si O O Si O O O O O Si O Si O Si Si Si O O O O O Hf O Hf O O Hf Hf Hf Hf Hf O O O Hf O O O O Hf O Hf O O O O O O O O O O O O O Hf O Hf Hf O Hf Hf O O O O Hf Hf O O O Hf O O Hf O Hf Hf Hf O O O Hf O O O O Hf O O La O O Ra La O La O La Ra Ra O O O O O Ra O", "tags": "111010100110101011000100100011101000011111101111011010101000010100111010111121111111212121222221221212221222122122211111211122211122221122122121111111111111111111", "positions_angstrom": [[0.268, 9.738, 12.79], [6.255, 9.882, 10.254], [1.162, 4.752, 11.381], [6.634, 8.382, 7.535], [6.072, 2.641, 13.3], [3.826, 2.789, 8.85], [7.238, 6.057, 15.761], [9.465, 2.589, 8.302], [0.504, 2.255, 7.839], [7.454, 7.332, 13.352], [0.179, 5.781, 10.582], [0.215, 10.23, 7.796], [4.667, 10.214, 10.26], [9.564, 5.928, 6.115], [7.055, 0.78, 10.211], [0.152, 10.073, 6.161], [0.193, 1.809, 14.192], [7.258, 3.93, 11.352], [8.408, 1.641, 5.866], [4.251, 2.934, 7.31], [5.741, 6.997, 7.536], [3.967, 1.793, 14.72], [5.97, 5.375, 7.457], [7.142, 5.053, 6.394], [6.358, 6.355, 11.097], [5.689, 0.572, 6.128], [8.088, 7.968, 6.991], [10.138, 7.206, 8.426], [8.568, 1.084, 10.697], [0.297, 3.578, 12.114], [6.21, 4.85, 10.511], [8.391, 1.663, 7.5], [3.551, 3.29, 10.323], [6.766, 9.087, 8.977], [2.854, 0.858, 6.173], [1.548, 0.157, 5.501], [4.211, 0.313, 5.458], [1.198, 0.632, 10.009], [10.162, 7.228, 10.048], [8.661, 3.56, 13.674], [3.536, 1.997, 11.297], [5.375, 7.744, 15.222], [2.129, 4.023, 10.312], [4.683, 4.481, 7.011], [0.65, 9.97, 11.146], [3.774, 0.385, 11.432], [6.679, 8.969, 11.533], [9.21, 2.31, 9.865], [3.076, 2.492, 6.248], [7.536, 3.003, 12.653], [8.77, 7.399, 10.94], [6.43, 4.784, 8.893], [0.692, 8.372, 10.603], [9.149, 4.119, 7.906], [7.335, 7.498, 11.728], [2.651, 0.53, 7.784], [2.002, 5.613, 12.44], [9.586, 7.378, 6.892], [9.504, 0.503, 5.467], [8.792, 3.213, 5.467], [6.974, 1.133, 5.277], [4.707, 4.313, 10.861], [6.045, 9.573, 6.622], [5.298, 1.276, 13.953], [5.433, 1.809, 7.164], [8.686, 4.574, 6.412], [9.505, 10.307, 10.752], [6.979, 7.398, 14.958], [10.323, 3.299, 13.667], [1.196, 0.878, 8.417], [8.277, 1.594, 12.236], [10.424, 8.464, 5.995], [8.356, 2.554, 21.109], [2.557, 8.168, 14.234], [10.001, 2.215, 18.876], [8.418, 2.536, 17.748], [10.176, 1.304, 22.908], [3.599, 0.298, 20.699], [5.475, 10.386, 20.359], [8.569, 7.722, 21.028], [3.279, 7.434, 20.092], [10.266, 8.882, 20.44], [10.008, 1.425, 20.67], [3.189, 3.5, 20.535], [6.676, 5.083, 24.296], [10.206, 6.849, 15.309], [4.927, 9.035, 24.661], [9.101, 3.908, 16.582], [4.927, 7.667, 23.19], [4.689, 4.73, 16.706], [3.171, 3.832, 22.71], [6.675, 6.55, 22.902], [10.179, 3.832, 22.714], [10.175, 5.081, 24.299], [3.174, 1.303, 22.905], [6.51, 3.218, 20.252], [4.923, 3.785, 24.661], [1.428, 9.031, 24.662], [3.094, 9.318, 19.523], [10.175, 6.551, 22.906], [6.422, 0.478, 14.736], [1.428, 3.784, 24.673], [1.425, 0.974, 24.723], [8.425, 0.978, 24.722], [2.274, 6.218, 16.25], [8.422, 6.229, 24.72], [6.683, 3.83, 22.713], [4.927, 0.976, 24.715], [5.026, 7.683, 21.01], [4.926, 2.416, 23.19], [6.683, 9.08, 22.707], [9.642, 8.137, 16.741], [1.425, 7.666, 23.188], [1.424, 6.228, 24.72], [8.426, 7.668, 23.188], [0.148, 5.108, 16.412], [0.593, 4.41, 14.531], [8.477, 0.943, 16.653], [2.516, 5.354, 19.831], [1.357, 7.62, 20.99], [10.176, 10.328, 24.294], [3.496, 7.853, 15.943], [1.316, 2.678, 21.094], [6.667, 2.043, 18.691], [3.177, 6.552, 22.906], [6.678, 10.331, 24.292], [10.178, 9.08, 22.706], [10.378, 8.954, 18.464], [6.89, 8.966, 20.513], [0.953, 0.029, 20.582], [1.425, 2.419, 23.197], [8.428, 2.42, 23.195], [3.175, 10.328, 24.292], [8.431, 3.786, 24.672], [3.895, 7.079, 18.15], [1.546, 3.986, 17.427], [3.174, 5.08, 24.297], [6.679, 1.302, 22.903], [8.695, 10.305, 20.453], [4.927, 6.228, 24.723], [8.429, 9.034, 24.664], [3.134, 5.142, 17.77], [3.175, 9.08, 22.705], [4.857, 4.336, 19.542], [8.838, 0.21, 14.49], [7.905, 8.593, 15.665], [2.403, 10.102, 11.784], [5.833, 10.395, 17.327], [0.656, 7.324, 13.337], [9.863, 6.391, 17.806], [6.434, 5.959, 17.893], [4.659, 0.276, 12.801], [2.088, 0.03, 14.236], [3.751, 4.401, 14.24], [10.059, 5.21, 20.285], [7.681, 4.437, 19.156], [0.139, 9.556, 15.654], [3.241, 9.733, 16.333], [3.162, 1.746, 19.414], [4.796, 2.351, 21.175], [1.391, 0.677, 17.701], [6.863, 8.252, 18.694]]}, "structure_after_r2SCAN": {"cell_angstrom": [10.5, 10.5, 30.0], "elements": "O Si Si Si O O O Si O O O O O O O Si O O Si Si O O Si O O Si O O Si O Si O Si O Si O O O Si O O O O O Si Si O O O Si O O O O Si O O Si O O O O O Si O Si O Si Si Si O O O O O Hf O Hf O O Hf Hf Hf Hf Hf O O O Hf O O O O Hf O Hf O O O O O O O O O O O O O Hf O Hf Hf O Hf Hf O O O O Hf Hf O O O Hf O O Hf O Hf Hf Hf O O O Hf O O O O Hf O O La O O Ra La O La O La Ra Ra O O O O O Ra O", "tags": "111010100110101011000100100011101000011111101111011010101000010100111010111121111111212121222221221212221222122122211111211122211122221122122121111111111111111111", "positions_angstrom": [[0.402, 9.9, 12.813], [6.29, 9.936, 10.243], [1.31, 4.931, 11.304], [6.634, 8.382, 7.535], [6.183, 2.937, 13.236], [3.826, 2.789, 8.85], [7.844, 6.849, 16.125], [9.465, 2.589, 8.302], [0.504, 2.255, 7.839], [7.5, 7.435, 13.395], [0.246, 5.933, 10.602], [0.215, 10.23, 7.796], [4.72, 10.338, 10.22], [9.564, 5.928, 6.115], [7.125, 0.811, 10.204], [0.152, 10.073, 6.161], [0.451, 2.134, 14.178], [7.417, 4.088, 11.285], [8.408, 1.641, 5.866], [4.251, 2.934, 7.31], [5.741, 6.997, 7.536], [4.132, 2.026, 14.675], [5.97, 5.375, 7.457], [7.142, 5.053, 6.394], [6.399, 6.44, 11.113], [5.689, 0.572, 6.128], [8.088, 7.968, 6.991], [10.138, 7.206, 8.426], [8.614, 1.147, 10.729], [0.463, 3.76, 12.052], [6.269, 4.934, 10.51], [8.391, 1.663, 7.5], [3.592, 3.389, 10.296], [6.766, 9.087, 8.977], [2.854, 0.858, 6.173], [1.548, 0.157, 5.501], [4.211, 0.313, 5.458], [1.217, 0.708, 10.004], [10.185, 7.344, 10.054], [8.831, 3.752, 13.612], [3.501, 2.114, 11.279], [5.663, 8.074, 15.368], [2.215, 4.198, 10.187], [4.683, 4.481, 7.011], [0.725, 10.077, 11.175], [3.845, 0.52, 11.405], [6.678, 9.033, 11.536], [9.246, 2.351, 9.864], [3.076, 2.492, 6.248], [7.675, 3.201, 12.612], [8.79, 7.509, 10.934], [6.43, 4.784, 8.893], [0.727, 8.493, 10.579], [9.149, 4.119, 7.906], [7.375, 7.589, 11.76], [2.651, 0.53, 7.784], [2.242, 5.786, 12.282], [9.586, 7.378, 6.892], [9.504, 0.503, 5.467], [8.792, 3.213, 5.467], [6.974, 1.133, 5.277], [4.784, 4.358, 10.86], [6.045, 9.573, 6.622], [5.438, 1.544, 13.859], [5.433, 1.809, 7.164], [8.686, 4.574, 6.412], [9.558, 10.387, 10.823], [7.245, 7.849, 15.003], [10.518, 3.589, 13.62], [1.196, 0.878, 8.417], [8.336, 1.75, 12.227], [10.424, 8.464, 5.995], [8.334, 3.072, 21.07], [2.85, 8.43, 14.166], [10.052, 2.734, 18.853], [8.524, 3.102, 17.684], [10.128, 1.852, 22.881], [3.42, 0.595, 20.704], [5.339, 10.881, 20.445], [8.502, 8.271, 21.012], [3.215, 7.824, 20.025], [10.209, 9.368, 20.386], [10.016, 1.975, 20.646], [3.157, 3.923, 20.49], [6.628, 5.632, 24.27], [10.459, 7.177, 15.213], [4.879, 9.584, 24.634], [9.372, 4.365, 16.507], [4.879, 8.216, 23.164], [4.972, 5.337, 16.559], [3.124, 4.381, 22.684], [6.628, 7.099, 22.875], [10.131, 4.381, 22.687], [10.127, 5.63, 24.272], [3.126, 1.852, 22.878], [6.524, 3.684, 20.122], [4.875, 4.334, 24.634], [1.38, 9.58, 24.636], [2.992, 9.71, 19.43], [10.127, 7.1, 22.879], [6.591, 0.791, 14.629], [1.38, 4.333, 24.646], [1.377, 1.523, 24.696], [8.378, 1.526, 24.695], [2.493, 6.494, 16.132], [8.374, 6.778, 24.693], [6.635, 4.379, 22.686], [4.879, 1.524, 24.688], [4.885, 8.132, 21.0], [4.878, 2.965, 23.163], [6.635, 9.628, 22.681], [9.774, 8.413, 16.637], [1.377, 8.215, 23.161], [1.377, 6.777, 24.694], [8.378, 8.217, 23.162], [0.489, 5.474, 16.354], [0.768, 4.775, 14.399], [8.588, 1.507, 16.614], [2.537, 5.779, 19.78], [1.296, 8.11, 20.954], [10.128, 10.877, 24.267], [3.705, 8.127, 15.926], [1.258, 3.212, 21.084], [6.768, 2.493, 18.632], [3.13, 7.101, 22.879], [6.63, 10.88, 24.266], [10.13, 9.629, 22.68], [10.192, 9.362, 18.432], [6.922, 9.648, 20.496], [0.912, 0.512, 20.557], [1.377, 2.968, 23.17], [8.38, 2.969, 23.168], [3.127, 10.876, 24.266], [8.383, 4.335, 24.645], [3.961, 7.464, 18.12], [1.889, 4.249, 17.31], [3.127, 5.629, 24.27], [6.631, 1.851, 22.876], [8.665, 10.852, 20.439], [4.88, 6.777, 24.696], [8.381, 9.583, 24.637], [3.414, 5.451, 17.736], [3.127, 9.628, 22.679], [4.81, 4.712, 19.28], [9.028, 0.654, 14.53], [8.16, 9.143, 15.409], [2.504, 10.196, 11.746], [5.872, 10.936, 17.188], [0.972, 7.505, 13.279], [10.389, 6.782, 17.758], [6.484, 6.604, 17.967], [4.794, 0.513, 12.732], [2.256, 0.255, 14.257], [3.864, 4.66, 14.177], [10.145, 5.686, 20.255], [7.705, 4.95, 19.078], [0.319, 9.894, 15.694], [3.338, 9.983, 16.305], [3.093, 2.134, 19.516], [4.842, 3.024, 21.157], [1.378, 1.043, 17.674], [6.813, 8.877, 18.713]]}, "run_times": ["melt and quench of 2 cells with the learned potential PET-MAD, 64 runs (162 atoms): 2,928 to 5,736 s each on 4 vCPUs (AMD EPYC, Intel Xeon).", "r²SCAN relaxation, 128 runs (162 atoms): 255 to 2,929 s each on 16 vCPUs (AMD EPYC, Intel Xeon).", "HSE06 single point, 4 runs (162 atoms): 498 to 577 s each on 16 vCPUs (AMD EPYC)."]}